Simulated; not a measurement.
{"formula": "Li3Mg2TaO6", "space_group": "C2/m", "property": "relaxed structure and formation energy", "method": {"name": "r²SCAN", "program": "dft", "known_error": "On oxides and halides in our tests, it missed measured formation enthalpies by 0.07 eV per atom and volumes by 1% on average. Its competing phases and elements may have used any of our builds. Put on one zero, their energies agreed within 0.13 meV per atom in nine of ten, but about one magnetic run in fifty ended in another state."}, "notes": ["A learned potential took the relaxation's first steps, and DFT finished it. No distortion of lower symmetry was looked for, except any that an order of spins or orbitals brings, so the crystal may be unstable against one.", "The values with spin–orbit coupling rest on a further run, with no atom moved. All the others leave it out.", "The hull is built from a list of measured and predicted phases of these elements, in the same method. Most of those were relaxed by a learned potential and then loosely by DFT, which in a few left the potential's cell as it was.", "In our tests the cohesive energies of 22 transition metals missed by 0.4 eV per atom on average, and a compound carries its elements' errors in proportion.", "A label such as Li1 counts that element's sites, in the structure's order.", "The formation energy is relative to bcc Li, hcp Mg, bcc Ta and O₂ molecules.", "Our list of phases has no other structure of this formula, so none was compared.", "In a wide-gap oxide of Ti, V, Nb, Ta, Mo or W, the gap in r²SCAN is typically 0 to 15% below the measured edge of absorption, by our tests."], "values": {"formation_energy_eV_per_atom": -2.782, "energy_above_hull_meV_per_atom": 16, "cohesive_energy_eV_per_atom": 5.54, "band_gap_eV": 4.87, "gap_is_direct": false, "least_direct_gap_eV": 5.02, "density_g_per_cm3": 5.11, "volume_Å3_per_atom": 9.39, "magnetic_order": "none", "formation_energy_with_spin_orbit_eV_per_atom": -2.781, "band_gap_with_spin_orbit_eV": 4.84, "least_direct_gap_with_spin_orbit_eV": 4.98, "dimensions_of_bonding": 3, "is_polar": false, "nearest_neighbours_Å": {"Ta–O": 1.99, "Mg–O": 2.08, "Li–O": 2.14}, "neighbours": {"Li1": "6 O (4 at 2.14 and 2 at 2.24 Å) [LiO₆ octahedron, angles 84 to 96°]", "Li2": "6 O (2 at 2.14, 2 at 2.18 and 2 at 2.19 Å) [LiO₆ octahedron, angles 83 to 94°]", "Mg": "6 O (2 at 2.08 and 4 at 2.09 Å) [MgO₆ octahedron, angles 83 to 95°]", "Ta": "6 O (2 at 1.99 and 4 at 2.00 Å) [TaO₆ octahedron]", "O1": "1 Ta at 1.99 Å, 2 Mg at 2.08 Å and 3 Li (2 at 2.18 and 1 at 2.24 Å)", "O2": "1 Ta at 2.00 Å, 2 Mg at 2.09 Å and 3 Li (2 at 2.14 and 1 at 2.19 Å)"}, "shortest_distances_of_other_pairs_Å": {"Li–Li": 2.95, "Li–Mg": 2.95, "Li–Ta": 2.97, "Mg–Mg": 2.99, "Mg–Ta": 2.99}, "lowest_mixture_of_other_formulas": [{"formula": "Li3TaO4", "space_group": "C2/c", "share_of_atoms": 0.667, "formation_energy_eV_per_atom": -2.71, "structure_is_from": "the Materials Project"}, {"formula": "MgO", "space_group": "Fm-3m", "share_of_atoms": 0.333, "formation_energy_eV_per_atom": -2.973, "structure_is_from": "the Materials Project"}], "energy_above_that_mixture_meV_per_atom": 16}, "structure": {"cell": {"a": 5.189, "b": 8.977, "c": 5.14, "beta": 109.77}, "sites": [["Li", "2a", 0, 0, 0], ["Li", "4g", 0, 0.3282, 0], ["Mg", "4h", 0, 0.1664, 0.5], ["Ta", "2d", 0, 0.5, 0.5], ["O", "4i", 0.2563, 0, 0.7268], ["O", "8j", 0.2365, 0.3399, 0.7304]], "relaxed_in": "r²SCAN", "before_relaxation": {"source": "a calculated one from the Alexandria database", "space_group": "C2/m", "cell": {"a": 5.247, "b": 9.076, "c": 5.209, "beta": 109.77}, "sites": [["Li", "2a", 0, 0, 0], ["Li", "4g", 0, 0.3284, 0], ["Mg", "4h", 0, 0.1665, 0.5], ["Ta", "2d", 0, 0.5, 0.5], ["O", "4i", 0.2568, 0, 0.7261], ["O", "8j", 0.2361, 0.3402, 0.7299]]}}, "notes_on_the_results": {"notes": ["Through its 6 O, each Li shares edges with 6 Li, 4 Mg and 2 Ta, and corners with 4 Mg and 2 Ta. Through its 6 O, Mg shares edges with 6 Li, 3 Mg and 3 Ta, and corners with 6 Li. Through its 6 O, Ta shares edges with 6 Li and 6 Mg, and corners with 6 Li.", "No moments survive from a start with parallel spins.", "The band gap is indirect, from a point near k = (0.24, 0.19, −0.07) to the zone-boundary point k = (0, 1, 0). The least direct gap lies at the zone-boundary point k = (0, 1, 0). Here k is in the reciprocal axes of the conventional cell."]}, "run_times": {"relaxation_and_ground_state": ["The learned potential PET-MAD, first guess at the structure, which DFT may not use (12 atoms): 8 s on 4 vCPUs (Intel Xeon).", "r²SCAN single point, 3 runs (12 atoms): from 7 s (100 k-points, spin-polarised) to 14 s (392 k-points) on 4 vCPUs (Intel Xeon), summing to 28 s.", "r²SCAN relaxation (12 atoms, 100 k-points, 6 steps): 12 s on 4 vCPUs (Intel Xeon).", "r²SCAN single point with band energies (12 atoms, 100 k-points, bands at 152 k-points): 11 s on 16 vCPUs (Intel Xeon).", "r²SCAN single point with band energies, 2 runs (12 atoms, 100 k-points): 8 s (bands at 17 k-points) and 10 s (bands at 32 k-points) on 4 vCPUs (Intel Xeon).", "r²SCAN+SOC single point with band energies (12 atoms, 60 k-points, bands at 12 k-points): 8 s on 16 vCPUs (Intel Xeon).", "Together these used 9.5 vCPU-minutes."]}}